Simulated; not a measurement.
{"formula": "CuCr2O6", "space_group": "P-1", "property": "electronic permittivity and Born charges", "method": {"name": "HSE06 perturbation theory, with the ions held, on the structure from r²SCAN+U (U = 1 eV on Cr), in its magnetic order", "program": "dft", "known_error": "In our tests of HSE06 on 15 magnetic insulators, beside four in which it gave no value or didn't finish, the electronic permittivity was typically 6% from the measured one, and no crystal's mean error was much over 10%, except in two compounds of Eu, whose values were 20 and 51% too high."}, "notes": ["The indices and the reflectance, at normal incidence, hold well below the gap and above the vibrations, and the polarisability is by Clausius and Mossotti's relation. A single permittivity is a mean over directions, and the single index and the reflectance follow from the mean electronic permittivity. The principal indices are listed lowest first, and the birefringence is their spread.", "Tensors have x along a and y in the plane of a and b, and a Born tensor is that of the atom at its site's listed position, with a row for each direction of the field. An element's sites are numbered in the structure's order.", "The structure's stability wasn't tested in HSE06.", "The remaining notes are on the crystal's structure and ground state.", "r²SCAN binds monovalent Cu in oxides too weakly against divalent Cu and the metal, by about 0.1 eV for each Cu atom in our test against measurement. So it makes Cu₂O unstable against CuO and Cu, though the real one is stable.", "A non-collinear magnetic order, of which none was calculated, may be lower.", "r²SCAN+U can choose the wrong magnetic order, or give one to a crystal that really has none."], "caution": "Some of these results are doubtful; see the notes after them.", "structure": {"cell": {"a": 3.662, "b": 4.996, "c": 6.368, "alpha": 78.21, "beta": 86.43, "gamma": 73.92}, "sites": [["Cu", "1a", 0, 0, 0], ["Cr", "2i", 0.2128, 0.529, 0.6783], ["O", "2i", 0.0969, 0.8363, 0.7451], ["O", "2i", 0.2572, 0.5134, 0.3852], ["O", "2i", 0.3102, 0.2513, 0.8837]], "relaxed_in": "r²SCAN+U (U = 1 eV on Cr)", "starting_structure": "a guess, made by putting other elements into another crystal's structure, and relaxing or resizing it with learned potentials"}, "values": {"electronic_permittivity": 5.16, "refractive_index": 2.27, "principal_refractive_indices": [2.189, 2.193, 2.426], "birefringence": 0.237, "reflectance_below_the_gap": 0.151, "electronic_polarisability_Å3_per_formula_unit": 15.2, "electronic_permittivity_tensor": [[5.28, 0.46, -0.28], [0.46, 5.26, -0.27], [-0.28, -0.27, 4.95]], "born_charges_e": [{"site": "Cu", "mean": 2.52, "tensor": [[1.92, 0.4, -0.08], [0.49, 3.16, 0.58], [-0.45, -0.6, 2.48]]}, {"site": "Cr", "mean": 4.28, "tensor": [[5.13, 0.32, -0.18], [0.01, 3.96, -0.78], [0.23, -0.02, 3.76]]}, {"site": "O1", "mean": -1.44, "tensor": [[-0.6, -0.2, -0.05], [-0.02, -2.89, -0.78], [-0.02, -0.75, -0.84]]}, {"site": "O2", "mean": -2.28, "tensor": [[-4.39, -0.04, 0], [-0.1, -0.56, -0.22], [-0.1, -0.42, -1.89]]}, {"site": "O3", "mean": -1.82, "tensor": [[-1.11, -0.28, 0.26], [-0.14, -2.1, 1.48], [0.12, 1.49, -2.27]]}]}, "ground_state": {"method": "r²SCAN+U", "program": "dft", "energy_above_hull_meV_per_atom": 75, "magnetic_order": "ferrimagnetic", "kind_of_order_is_decided_in_this_method": false}, "notes_on_the_results": {"notes": ["Where the gap without exact exchange is narrow or closed, as it is here, HSE06's electronic permittivity can be far off.", "The remaining notes are on the crystal's structure and ground state.", "The magnetic order is undecided, since the lowest states are too close to rank with confidence.", "The gap depends on the order: in r²SCAN+U and on the same k-points, another state, with opposed spins and no net moment, has a gap that is 0.11 eV wider.", "The crystal has moments on Cu, which has no U, and in our tests on such compounds the gap in r²SCAN+U was typically a third of HSE06's."]}, "run_times": {"this_property": ["HSE06 single point (9 atoms, 72 k-points, spin-polarised): 3.1 min on 16 vCPUs (Intel Xeon).", "HSE06 DFPT permittivity and Born charges with their ground state (9 atoms, 72 k-points, further k-points of its own for the field's response, spin-polarised): 9.6 min on 16 vCPUs (Intel Xeon).", "Together these used 3.4 vCPU-hours."]}}